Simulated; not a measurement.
{"subject": "A step of wet etching: the Zn–O bond of Zn(OH)(H₂O)₂–OSn(OH)₃, attacked in water by OH⁻, with 3 further water molecules", "context": "The cluster is a free molecule that stands for one site of an oxide of In, Ga, Zn or Sn, such as IGZO or ITO, with no lattice to hold it. A metal starts with at most four neighbours here, fewer than it has in many solids, and so may react far more easily than its film. Its levels include its uptake of water, which is taken to be fast, so they aren't like for like with a nonmetal's. It can take up only the case's own few waters, which it shares with any second metal, so it may still have too few. The etchant is met in TMAH, KOH and ammonia baths. Clusters and etchants are crossed systematically, so this needn't be a workable etch, and one step's rate isn't a film's etch rate.", "cluster_smiles": "[OH][Sn]([OH])([OH])[O:2][Zn:1]([OH])(<-[OH2])<-[OH2]", "etchant_smiles": "[OH-:3]", "numbered_atoms": "1 is the centre, 2 leaves it, and 3 or an atom like it attacks. Protons on N, O, S and halogens are free to move, so the names are of the starting forms.", "total_charge": -1, "method": {"search": "A learned potential (OrbMol-v2), with a correction for the solvent that we fitted to DFT, searched at random for the complexes, intermediates and saddles, with protons passing directly or by way of the other molecules. It kept only paths on which the named etchant breaks the named bond, though a water may bind the centre too, and which leave the cluster's other bonds whole. So an attack by another of the molecules, on another bond or on a capping group may be faster. It also left out structures with a further bridge to a metal, which can be much lower. Most of that search ran on a quicker network that we taught to copy the potential, which then refined the lowest. A second search tried more of the waters on each metal, and other ways of sharing them and their protons, at the minima and saddles of the likelier paths, and a third did so again at those that then seemed to decide the barrier. DFT converged those that seemed clearly lower, and ωB97M-V chose among them. B3LYP-D4 binds each of a metal's ligands about 10 kJ/mol more weakly than ωB97M-V. That, and its liking for H₃O⁺, were then allowed for in choosing those forms, the paths and the side wells. All structures are closed shells, so no path by way of radicals, or of the solid's own electrons and holes, was searched.", "structures_and_vibrations": "B3LYP-D4 in PySCF, in a C-PCM continuum of water with SMD's radii (but at least 2 Å for metals), then converged the lowest candidates, followed each saddle downhill to both its ends by relaxations in short steps, and gave the vibrations, by differences of its forces. Its basis is def2-SVP on H to F, and def2-TZVP on heavier atoms without the main groups' f functions, with diffuse functions on N, chalcogens and halogens. Every structure, vibration and energy here is from DFT or beyond. ", "energies": "Final energies are single points by PySCF, in the def2-TZVPD basis with density fitting, in SMD's continuum of water at 25 °C, with SMD18's radii for Br and I and at least 2 Å for each metal. Elements past Kr have def2's scalar-relativistic core potentials, and there is no other relativity, no spin–orbit coupling and no counterpoise correction. The second continuum is C-PCM, with 1.2 times the van der Waals radii (1.32 Å for H, and at least 2.4 Å for metals) and no surface tensions. The values in a vacuum are on the same structures. There most ions with two or more negative charges don't bind their last electrons, which only the basis holds in. CCSD(T) is a composite estimate of its basis limit in a vacuum, with ωB97M-V's solvation energy added: Hartree–Fock in quadruple zeta, MP2's correlation extrapolated from triple and quadruple zeta (both by PySCF), and Psi4's DLPNO-CCSD(T) less its local MP2 in triple zeta, with its normal cut-offs, but for a tight one on pairs and looser ones on triples. The bases are jun-cc-pV(n+d)Z for H, B to F and Al to Cl, cc-pwCVnZ for the d block, and aug-cc-pwCVnZ less its highest diffuse shell for the heavier p block, with core potentials from Cu on. The d block's outer cores and the heavier p block's d shells are correlated, and other cores are frozen. On 14 small reactions of ours, the local approximation was 0.014 eV (0.6% of their mean size) from canonical CCSD(T) on average, and at most 0.04 eV (3%), and bound every complex a little too weakly.", "charges_and_bond_orders": "Charges, Wiberg's bond orders (both in intrinsic atomic orbitals) and frontier levels are ωB97M-V's in SMD. Atoms are numbered by their lines in that point's own structure, and angles are in degrees.", "free_energies": "A free energy adds to each method's energy the zero-point and thermal terms of a rigid rotor and harmonic oscillator, with Grimme's free-rotor entropy for soft modes, at 1 mol/L. Each state is the lowest arrangement that was found for it, with no symmetry number or entropy of conformers, so values are for one bond. Changes of conformer and of hydrogen bonds, the moves of protons away from an intermediate's centre or within the reactants' and products' complexes, and a metal's uptake of water are all taken to be fast.", "barriers_and_rates": "The barrier is the largest rise in free energy along the path, from the separate reactants, their complex, or any intermediate that is reached before that rise's top. B3LYP-D4, with estimated thermal terms, judges which minima off the path are so reached. But where such a minimum seemed deep enough to raise the barrier, and its way in lay within about 30 kJ/mol of that top, ωB97M-V at 25 °C settles it for all methods. Every method's barrier is along the path that is lowest by ωB97M-V, which needn't be its own lowest. Rates are Eyring's, with no tunnelling or recrossing. The continuum is that of pure water at 25 °C at every temperature, which is a rough stand-in for a hot or concentrated bath, and its own entropy is counted in the energy. Bringing molecules together costs a gas's entropy here, so a barrier from the separate reactants probably grows too fast with temperature, by roughly 15 kJ/mol in 100 K, and these rates give no reliable activation energy."}, "known_errors": "These calculations missed their check against measurements, in every method. On 31 measured rates of molecules in water, ωB97M-V's barriers are 13 kJ/mol (17%) off on average, which is over a hundredfold in rate. It orders 49 of 53 clearly different pairs of molecules' rates rightly, but its differences are about as far off as the measured ones are large. Against 19 etch rates of Si, Ge and their compounds, each taken as one site's barrier, it's 27 kJ/mol (30%) off, and orders only 16 of 21 clear pairs rightly, so it doesn't predict selectivities. Its 22 activation energies are 30 kJ/mol (51%) too low on average. No molecule tested an oxidation, fluoride's attack on Si, or any bond of Si or Ge but Si–O, and nothing tested HfO₂, ZrO₂, a low-k film or any III–V compound but AlN. For metals, ωB97M-V's barriers are 15 kJ/mol (29%) too low on average for eight exchanges on dissolved Al and Ga. Against nine etch rates of metals' oxides they are 44 (54%) too low, and order only 8 of 14 clear pairs rightly. Water's own path also runs in such a bath, so a barrier above water's doesn't mean that this etchant slows the step. In our own tests, three new searches in place of the one, with an earlier and less thorough way of following them up, moved 102 barriers by 4 kJ/mol (6%) on average, 13 of them by over 10, and by at most 26. Converging and vibrating the structures again in a triple-zeta basis on every atom moved 21 smaller cases' barriers by 1.2 kJ/mol (1.4%) on average, and by at most 4. The forces leave out the grid's response. Adding it, on a finer grid, moved 34 structures' free energies by 0.3 kJ/mol on average (0.4% of a typical barrier), and by at most 3.", "separate_reactants": {"about": "The zero of every level is the cluster alone at 1 mol/L, and the etchant together with its waters at 1 mol/L, each in the continuum. Its metal has taken up no more water there, so the other levels include any that it then binds.", "cluster": {"centre": "Zn2", "centre's_charge": 1.55, "centre's_neighbours": [{"atoms": "Zn2–O5", "group": "O(Sn), which leaves", "length_ang": 1.94, "bond_order": 0.2, "charge": -1.22, "hydrogen_bonds_accepted": 0}, {"atoms": "Zn2–O1", "group": "OH", "length_ang": 1.889, "bond_order": 0.28, "charge": -1.2, "hydrogen_bonds_accepted": 0, "angle_from_the_leaving_atom": 133}, {"atoms": "Zn2–O3", "group": "OH₂", "length_ang": 2.127, "bond_order": 0.11, "charge": -0.83, "hydrogen_bonds_accepted": 0, "angle_from_the_leaving_atom": 100}, {"atoms": "Zn2–O4", "group": "OH₂", "length_ang": 2.114, "bond_order": 0.1, "charge": -0.83, "hydrogen_bonds_accepted": 0, "angle_from_the_leaving_atom": 101}], "highest_filled_eV": -10.259, "lowest_empty_eV": -0.176}, "etchant_with_its_waters": {"molecules": "OH⁻ + 3 H₂O", "highest_filled_eV": -9.85}}, "mechanism": "hydrolysis, in which the metal's uptake of water isn't counted as a step of its own", "lowest_path_found": [{"point": "the reactants' complex", "molecules": "SnZnH₁₁O₉⁻ + 2 H₂O", "free_energy_at_25_C_kJ_per_mol": {"ωB97M-V": -126.8, "PBE0-D3(BJ)": -113.3, "r²SCAN-D4": -132.2, "LC-ωPBE-D3(BJ)": -120.3, "ωB97M-V in C-PCM": -145.6}, "energy_without_thermal_terms_by_ωB97M-V_kJ_per_mol": -209.3, "centre": "Zn6", "centre's_charge": 1.55, "centre's_neighbours": [{"atoms": "Zn6–O5", "group": "OH(Sn), which leaves", "length_ang": 1.983, "bond_order": 0.16, "charge": -1.01, "hydrogen_bonds_accepted": 0}, {"atoms": "Zn6–O9", "group": "OH₂", "length_ang": 2.051, "bond_order": 0.14, "charge": -0.85, "hydrogen_bonds_accepted": 0, "angle_from_the_leaving_atom": 96}, {"atoms": "Zn6–O10", "group": "OH", "length_ang": 1.906, "bond_order": 0.26, "charge": -1.12, "hydrogen_bonds_accepted": 1, "angle_from_the_leaving_atom": 122}, {"atoms": "Zn6–O13", "group": "OH₂", "length_ang": 2.048, "bond_order": 0.13, "charge": -0.88, "hydrogen_bonds_accepted": 0, "angle_from_the_leaving_atom": 97}]}, {"point": "saddle 1", "what": "Between the two ends of its descents, Zn6–O12 forms and Zn6–O5 breaks.", "unstable_mode_per_cm": "85i", "that_mode_mostly_changes": ["O5–Zn6"], "free_energy_at_25_C_kJ_per_mol": {"ωB97M-V": -91.3, "PBE0-D3(BJ)": -67.9, "r²SCAN-D4": -93.2, "LC-ωPBE-D3(BJ)": -78.1, "ωB97M-V in C-PCM": -96.0}, "energy_without_thermal_terms_by_ωB97M-V_kJ_per_mol": -163.0, "centre": "Zn6", "centre's_charge": 1.55, "centre's_neighbours": [{"atoms": "Zn6–O5", "group": "OH(Sn), which leaves", "length_ang": 2.632, "bond_order": 0.04, "charge": -0.93, "hydrogen_bonds_accepted": 1}, {"atoms": "Zn6–O7", "group": "OH₂", "length_ang": 2.199, "bond_order": 0.09, "charge": -0.8, "hydrogen_bonds_accepted": 0, "angle_from_the_leaving_atom": 77}, {"atoms": "Zn6–O8", "group": "OH", "length_ang": 1.949, "bond_order": 0.22, "charge": -1.22, "hydrogen_bonds_accepted": 0, "angle_from_the_leaving_atom": 165}, {"atoms": "Zn6–O9", "group": "OH₂", "length_ang": 2.099, "bond_order": 0.13, "charge": -0.85, "hydrogen_bonds_accepted": 0, "angle_from_the_leaving_atom": 83}, {"atoms": "Zn6–O12", "group": "OH₂", "length_ang": 2.181, "bond_order": 0.1, "charge": -0.84, "hydrogen_bonds_accepted": 0, "angle_from_the_leaving_atom": 63}, {"atoms": "Zn6–O13", "group": "OH₂", "length_ang": 2.112, "bond_order": 0.12, "charge": -0.85, "hydrogen_bonds_accepted": 0, "angle_from_the_leaving_atom": 87}]}, {"point": "the products' complex", "molecules": "SnH₆O₆²⁻ + ZnH₇O₄⁺ + H₂O", "free_energy_at_25_C_kJ_per_mol": {"ωB97M-V": -109.1, "PBE0-D3(BJ)": -98.9, "r²SCAN-D4": -117.3, "LC-ωPBE-D3(BJ)": -104.6, "ωB97M-V in C-PCM": -117.4}, "energy_without_thermal_terms_by_ωB97M-V_kJ_per_mol": -186.4, "centre": "Zn6", "centre's_charge": 1.55, "centre's_neighbours": [{"atoms": "Zn6–O5", "group": "OH(Sn), which leaves", "length_ang": 3.699, "bond_order": 0, "charge": -0.86, "hydrogen_bonds_accepted": 2}, {"atoms": "Zn6–O8", "group": "OH", "length_ang": 1.897, "bond_order": 0.27, "charge": -1.2, "hydrogen_bonds_accepted": 0}, {"atoms": "Zn6–O9", "group": "OH₂", "length_ang": 2.037, "bond_order": 0.14, "charge": -0.87, "hydrogen_bonds_accepted": 0}, {"atoms": "Zn6–O12", "group": "OH₂", "length_ang": 2.018, "bond_order": 0.15, "charge": -0.89, "hydrogen_bonds_accepted": 0}, {"atoms": "Zn6–O13", "group": "OH₂", "length_ang": 2.04, "bond_order": 0.13, "charge": -0.86, "hydrogen_bonds_accepted": 0}]}], "barrier": {"at_25_C_kJ_per_mol": {"ωB97M-V": 35.4, "PBE0-D3(BJ)": 45.4, "LC-ωPBE-D3(BJ)": 42.2, "ωB97M-V in C-PCM": 49.6}, "range_over_the_methods_kJ_per_mol": 14.2, "that_range_as_percent_of_ωB97M-V's_barrier": 40, "by_ωB97M-V_it_runs": "from the reactants' complex to saddle 1", "its_parts_by_ωB97M-V_kJ_per_mol": {"energy_in_a_vacuum": 130.4, "the_continuum": -84.2, "zero_point_energy": -7.5, "thermal_enthalpy": 2.6, "minus_T_times_entropy": -5.9}, "the_same_rise_by_the_structures'_B3LYP-D4_kJ_per_mol": 45.8}, "rates": [{"celsius": 25, "barrier_by_ωB97M-V_kJ_per_mol": 35.4, "log10_of_the_rate_per_second_with_1_mol_per_L_of_etchant": {"ωB97M-V": 6.6, "PBE0-D3(BJ)": 4.8, "r²SCAN-D4": 6.0, "LC-ωPBE-D3(BJ)": 5.4, "ωB97M-V in C-PCM": 4.1}}, {"celsius": 80, "barrier_by_ωB97M-V_kJ_per_mol": 34.4, "log10_of_the_rate_per_second_with_1_mol_per_L_of_etchant": {"ωB97M-V": 7.8, "PBE0-D3(BJ)": 6.3, "r²SCAN-D4": 7.2, "LC-ωPBE-D3(BJ)": 6.8, "ωB97M-V in C-PCM": 5.7}}], "net_reaction": {"about": "That bond's reaction with the neutral reagent, between separate molecules in the continuum with no explicit water, each at 1 mol/L but for water, which is pure. Against eight measured equilibria, ωB97M-V's net reactions are 28 kJ/mol (109%) too favourable for the four in which HF replaces a borate's OH, and 6 (47%) off on average for the rest.", "smiles": "O + [OH][Zn](<-[OH2])(<-[OH2])[O][Sn]([OH])([OH])[OH] >> [OH][Sn]([OH])([OH])[OH] + [OH][Zn]([OH])(<-[OH2])<-[OH2]", "free_energy_at_25_C_kJ_per_mol": {"ωB97M-V": -2.0, "PBE0-D3(BJ)": 2.0, "r²SCAN-D4": 3.6, "LC-ωPBE-D3(BJ)": -1.9, "CCSD(T)": -0.9, "ωB97M-V in C-PCM": 9.4}, "energy_without_thermal_terms_by_ωB97M-V_kJ_per_mol": 42.7}, "starts_in_the_search": 11461, "series": ["Zn(OH)(H₂O)₂ bound to a metal through O, in which what changes is the group that leaves", "Zn(OH)(H₂O)₂–OSn(OH)₃ with each etchant"], "structures_ang": {"the separate cluster": ["O 1.098 -1.063 3.352", "Zn 0.649 -0.524 1.598", "O 0.234 1.559 1.479", "O -1.304 -1.234 1.210", "O 1.498 -0.805 -0.123", "Sn 0.524 -0.113 -1.642", "O 1.264 -0.214 -3.478", "O -1.283 -0.991 -1.502", "O 0.291 1.840 -1.240", "H 2.000 -0.791 3.575", "H 0.158 1.841 0.530", "H -0.598 1.819 1.905", "H -2.008 -0.744 1.663", "H -1.501 -1.165 0.239", "H 1.357 -1.136 -3.773", "H -1.971 -0.546 -2.026", "H -0.407 2.266 -1.766"], "the reactants' complex": ["O 1.191 -0.282 1.706", "Sn -0.865 -0.618 1.517", "O -0.319 -2.607 1.098", "O -0.943 -0.858 3.568", "O -0.790 -0.263 -0.602", "Zn 0.877 -0.549 -1.638", "O -2.856 -1.116 1.277", "O -1.161 1.442 1.575", "O 1.201 -2.469 -0.995", "O 1.020 -0.045 -3.471", "O 0.060 2.500 -3.074", "O 0.340 2.745 -0.227", "O 2.081 0.659 -0.505", "H 1.639 -1.101 1.964", "H -1.100 -3.153 0.921", "H -1.844 -1.103 3.826", "H -3.404 -0.321 1.363", "H -1.054 1.771 2.480", "H 2.114 -2.685 -0.750", "H -1.565 -0.676 -1.010", "H 0.627 -2.600 -0.155", "H 0.431 -0.576 -4.027", "H 0.108 2.578 -2.100", "H 0.392 1.586 -3.271", "H 0.568 3.616 0.129", "H -0.227 2.299 0.470", "H 1.857 0.292 0.421", "H 1.621 1.535 -0.490"], "saddle 1": ["O 1.812 1.984 2.236", "Sn 0.086 1.815 1.085", "O -1.630 1.578 -0.099", "O -1.157 1.702 2.742", "O 0.266 -0.282 1.053", "Zn -0.103 -1.770 -1.087", "O -0.941 -3.019 0.516", "O -0.202 -3.243 -2.359", "O -1.912 -0.712 -1.211", "O 1.207 1.843 -0.697", "O -0.100 3.881 1.056", "O 1.797 -1.998 -0.042", "O 0.828 -0.215 -2.173", "H 2.169 1.098 2.400", "H -1.760 2.333 -0.692", "H -0.617 1.752 3.544", "H -1.548 -3.687 0.157", "H 0.077 -2.947 -3.237", "H -0.188 -0.658 1.822", "H -2.629 -1.158 -0.736", "H -1.822 0.215 -0.781", "H 2.149 1.947 -0.491", "H 0.440 4.239 0.336", "H -1.470 -2.517 1.157", "H 1.467 -1.264 0.560", "H 2.522 -1.615 -0.560", "H 0.268 0.083 -2.905", "H 0.992 0.616 -1.595"], "the products' complex": ["O -0.541 -0.128 1.705", "Sn 1.160 0.969 1.156", "O 2.753 2.120 0.481", "O -0.107 2.120 -0.062", "O 1.405 -0.319 -0.520", "Zn -2.116 -0.601 -1.619", "O 0.759 -2.918 -0.456", "O -3.392 -1.235 -2.870", "O -2.370 1.247 -0.801", "O 2.382 -0.261 2.300", "O 0.825 2.194 2.795", "O -1.633 -1.699 0.004", "O -0.277 -0.318 -2.454", "H -0.331 -0.659 2.488", "H 3.551 1.871 0.970", "H -0.223 2.995 0.337", "H 1.106 -3.346 0.341", "H -4.229 -1.443 -2.431", "H 2.291 -0.171 -0.886", "H -2.973 1.256 -0.041", "H -1.462 1.615 -0.459", "H 2.663 -1.021 1.767", "H 1.106 -1.983 -0.426", "H 1.535 2.851 2.853", "H -1.227 -1.066 0.705", "H -0.878 -2.308 -0.199", "H -0.202 0.499 -2.970", "H 0.425 -0.259 -1.708"]}, "run_times": ["search by a learned potential (OrbMol-v2) plus a model of solvation (28 atoms): 783 s on 32 vCPUs (AMD EPYC).", "convergence of saddles, with the descents to their ends, by B3LYP-D4 in C-PCM water, in PySCF, 2 runs (28 atoms): 528 to 805 s each on 16 vCPUs (AMD EPYC, Intel Xeon).", "relaxation of the lowest candidates by B3LYP-D4 in C-PCM water, in PySCF, 4 runs (28 atoms): 344 to 736 s each on 16 vCPUs (AMD EPYC, Intel Xeon).", "search by a learned potential (OrbMol-v2) plus a model of solvation, 6 runs (11 to 28 atoms): 84 to 871 s each on 16 vCPUs (AMD EPYC, Intel Xeon).", "vibrations by B3LYP-D4 in C-PCM water, in PySCF, 3 runs (28 atoms): 628 to 1,036 s each on 32 vCPUs (AMD EPYC, Intel Xeon).", "def2-TZVPD single points in PySCF, in four functionals in SMD water, and in ωB97M-V also in C-PCM and a vacuum, 6 runs (28 atoms): 812 to 1,059 s each on 8 vCPUs (AMD EPYC, Intel Xeon).", "relaxation of the lowest candidates by B3LYP-D4 in C-PCM water, in PySCF (17 atoms): 304 s on 8 vCPUs (AMD EPYC).", "vibrations by B3LYP-D4 in C-PCM water, in PySCF (17 atoms): 449 s on 16 vCPUs (AMD EPYC).", "relaxation of the lowest candidates by B3LYP-D4 in C-PCM water, in PySCF, 4 runs (3 to 11 atoms): 17 to 191 s each on 4 vCPUs (AMD EPYC).", "vibrations by B3LYP-D4 in C-PCM water, in PySCF, 4 runs (3 to 11 atoms): 7 to 200 s each on 4 vCPUs (AMD EPYC, Intel Xeon).", "search by a learned potential (OrbMol-v2) plus a model of solvation, 2 runs (3 to 9 atoms): 10 to 143 s each on 4 vCPUs (AMD EPYC).", "def2-TZVPD single points in PySCF, in four functionals in SMD water, and in ωB97M-V also in C-PCM and a vacuum, 5 runs (3 to 17 atoms): 18 to 752 s each on 4 vCPUs (AMD EPYC)."]}